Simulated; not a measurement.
{"formula": "MgHg4Te5", "space_group": "I-4m2", "property": "effective masses", "method": {"name": "r²SCAN+rVV10 without spin–orbit coupling or phonons, as the bare bands' conductivity masses, averaged over each edge's carriers at 300 K", "program": "The DFT code and BoltzTraP2 26.3.1"}, "notes": ["A carrier's mass is the harmonic mean over directions.", "The distance to the next band is the least at one k-point, among the states within 0.1 eV of the edge.", "A density-of-states mass gives the effective density of states at 300 K, and can lie under the conductivity mass where a band isn't parabolic.", "Spin–orbit coupling on its heavy atoms can change the masses markedly.", "Spin–orbit coupling splits a degenerate valence top, and can make the holes' density-of-states mass lighter.", "The remaining notes are on the crystal's structure and ground state.", "With spin–orbit coupling a gap in r²SCAN+rVV10 is usually too narrow, so it needn't be nearer the real one than the gap without."], "caution": "Some of these results are doubtful; see the notes after them.", "values": {"electron_mass_mₑ": 0.026, "electron_masses_by_direction_mₑ": {"in the ab plane": 0.023, "along c": 0.033}, "electron_density_of_states_mass_mₑ": 0.02, "effective_density_of_conduction_states_at_300_K_per_cm3": 7.2e+16, "conduction_bottom_at": "Γ", "distance_to_the_next_conduction_band_eV": 1.72, "hole_mass_mₑ": 0.55, "hole_masses_by_direction_mₑ": {"in the ab plane": 0.49, "along c": 0.74}, "hole_density_of_states_mass_mₑ": 1.1, "effective_density_of_valence_states_at_300_K_per_cm3": 2.9e+19, "valence_top_at": "Γ", "distance_to_the_next_valence_band_eV": 0.0}, "structure": {"cell": {"a": 4.612, "c": 32.401}, "sites": [["Mg", "2a", 0, 0, 0], ["Hg", "4e", 0, 0, 0.1996], ["Hg", "4e", 0, 0, 0.401], ["Te", "2c", 0, 0.5, 0.25], ["Te", "4f", 0, 0.5, 0.0481], ["Te", "4f", 0, 0.5, 0.6493]], "relaxed_in": "r²SCAN+rVV10", "starting_structure": "a calculated one from the Materials Project"}, "ground_state": {"method": "r²SCAN+rVV10", "program": "dft", "energy_above_hull_meV_per_atom": 7, "magnetic_order": "none"}, "notes_on_the_results": {"notes": ["Two bands meet at the valence top.", "Spin–orbit coupling may invert these bands, which would make these masses false.", "The gap of these bands, 0.10 eV, is well under HSE06's with spin–orbit coupling, 0.20, so a light band's mass is probably too light.", "The remaining notes are on the crystal's structure and ground state.", "In r²SCAN+rVV10, a gap as narrow as this crystal's is often half the real one, or less."], "on_the_method": {"known_error": "Spin–orbit coupling takes much of this crystal's gap, so these masses can be far off, which our tests don't cover."}}, "run_times": {"this_property": ["r²SCAN+rVV10 single point with band energies (10 atoms, 81 k-points, bands at 30 k-points): 25 s on 4 vCPUs (AMD EPYC).", "r²SCAN+rVV10 single point with band energies, 5 runs (10 atoms, 81 k-points): from 15 s (bands at 67 k-points) to 47 s (bands at 320 k-points) on 16 vCPUs (AMD EPYC), summing to 2.3 min.", "BoltzTraP2, band interpolation and Boltzmann transport (10 atoms, 5 bands, 305 irreducible k-points): 14 s on 4 vCPUs (Intel Xeon).", "Together these used 39 vCPU-minutes."]}}